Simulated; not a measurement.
{"step": "Zn–O + H₂ → Zn–H + H–O", "site": "one of the stack's own Zn–O bonds", "place": "0.4 Å into the amorphous HfO₂ from interface 2, amorphous In₃GaZn₂O₈ over amorphous HfO₂", "stack": "amorphous HfO₂ on amorphous In₃GaZn₂O₈", "series": ["the step X–Y + H₂ → X–H + H–Y (X and Y are the bond's own atoms), at the bonds of one interface in a stack of amorphous HfO₂ on amorphous In₃GaZn₂O₈, at interface 2, amorphous In₃GaZn₂O₈ over amorphous HfO₂"], "model": "The clean cell has 260 atoms and is 11.0 × 11.0 Å in the plane. It repeats 14 Å of amorphous In₃GaZn₂O₈ and 12 Å of amorphous HfO₂, with no vacuum. The periodic stack has 14 Å of amorphous In₃GaZn₂O₈ and 12 Å of amorphous HfO₂, with two abrupt interfaces and no hydrogen. Both glasses were melted and quenched together, with walls to keep their cations from mixing, on the learned potential NEP89, and then annealed on the learned potential PET-MAD, while a restraint kept the layers from polarising along the normal. This one was chosen from 8 that r²SCAN relaxed, by their energies, gaps, built-in fields and odd coordinations. It was quenched as InGaZnO₄, and In then replaced half of the Ga, evenly in depth and on the sites with more neighbours. r²SCAN aged it by keeping whichever of 812 local disturbances lowered it, and relaxed its atoms and its period at a fixed area. The glass rearranged on that replacement, with atoms moving by up to 2.3 Å, so a site may have other neighbours than in the InGaZnO₄ stack. The disorder of so small a cell leaves a built-in field of about 0.4 V/nm in the amorphous In₃GaZn₂O₈, in r²SCAN. It is one model of many possible local structures.", "method": "Plane-wave PAW DFT in our DFT code, with waves that fade out about a cutoff of 510 eV and end at 561, the one k-point (¼, ¼, ¼) and 0.01 eV of Gaussian smearing. A model of springs sketched routes for this step, with its possible partners and the sides from which they meet. A learned potential followed those, and proposed 2 routes. The meta-GGA r²SCAN took a single point at each one's top, and relaxed the ends of each, with all atoms free in a fixed lattice. It ran a climbing-image nudged elastic band of five inner images on 2 of them, and the one with about the lowest top is given, with a preference for the named bonds and for low ends. The screened hybrid HSE06 then relaxed that route's ends and band again. The values in the double range-separated hybrid HISS are single points on HSE06's structures. The values in r²SCAN+rVV10 and the GGA RPBE are single points on r²SCAN's structures. The periodic images of each stage's fitted dipole are removed by this study's own model of layered dielectrics. Every functional's start, top and end were solved with a search for lower electronic states. This is one step at one site of one model, and another mechanism can be lower. The energies have no vibrations, tunnelling or temperature.", "known_errors": "Against 10 measured activation energies of H₂'s reaction with dangling bonds and of the H's loss, with zero-point terms, HSE06 was 0.35 eV off on average (16% of their size). That missed our marks, but beat predicting no change between like cases. The others' mean misses were: HISS 0.36 eV (17%), r²SCAN 0.39 eV (18%). At the Si and Ge of a channel, its barriers counted from H₂ in the gas were on average 0.33 eV too low (21%), and its energies to free an H atom 0.48 eV too high (18%). Some of the measured barriers count from H₂ dissolved in the oxide, which could move that first error by 0.1 eV (6%) either way. Those are all in Si, SiGe, SiC or SiO₂, and no other material's, passivant's or step's energy was checked. In 162 cases drawn at random, a wider search from another seed found a top over 0.1 eV lower in r²SCAN for 11, by up to 1.05 eV (65% of its barrier). In 124 cases, VASP's r²SCAN barrier on the same structures differed by 0.01 eV on average (0.9%).", "notes": ["In HSE06 and r²SCAN no part of the molecule ends on the bond's own Zn53."], "conventions": "The reaction energy is the end's less the start's. Each is this route's own local minimum, with the reactants or the products side by side, and their lowest form can lie well under it. Atoms keep their numbers in the clean stack, but for added ones and the site's own H, which follow those, and z runs across the layers. Each near atom is given in one periodic image, so a bond may cross the cell's edge. An IAO charge is an atom's charge in our DFT code's intrinsic atomic orbitals.", "bonds_in_HSE06": {"broken": ["In27–O207", "Zn46–O99", "Zn53–O99", "Hf155–O238", "H261–H262"], "formed": ["In27–O240", "Zn46–H261", "Zn49–H261", "Zn53–O67", "O99–Hf162", "O99–H262", "Hf148–H261"]}, "barrier_eV": {"HSE06": 0.92, "HISS": 1.07, "r²SCAN": 0.86, "r²SCAN+rVV10": 0.85, "RPBE": 0.75}, "reverse_barrier_eV": {"HSE06": 0.9, "HISS": 1.0, "r²SCAN": 0.8, "r²SCAN+rVV10": 0.79, "RPBE": 0.66}, "reaction_energy_eV": {"HSE06": 0.02, "HISS": 0.07, "r²SCAN": 0.06, "r²SCAN+rVV10": 0.06, "RPBE": 0.08}, "eV over the neutral site alone and H₂ in the gas": {"start": {"HSE06": 0.91, "HISS": 0.79, "r²SCAN": 0.85, "r²SCAN+rVV10": 0.73, "RPBE": 1.41}, "top": {"HSE06": 1.82, "HISS": 1.87, "r²SCAN": 1.71, "r²SCAN+rVV10": 1.58, "RPBE": 2.15}, "end": {"HSE06": 0.93, "HISS": 0.87, "r²SCAN": 0.91, "r²SCAN+rVV10": 0.79, "RPBE": 1.49}}, "agreement_of_the_functionals": {"spread_of_the_barrier": "0.32 eV, or 35% of HSE06's barrier", "all_give_the_reaction_energy_one_sign": true}, "paths": {"HSE06": {"distance_along_it_angstrom": [0.0, 1.81, 3.42, 4.59, 5.25, 6.58, 7.95], "uncorrected_energy_eV": [0.0, 0.48, 0.92, 0.64, 0.6, 0.22, 0.02], "lengths_angstrom": {"In27–O207": [2.23, 2.24, 2.26, 2.23, 2.24, 2.3, 3.06], "In27–O240": [2.79, 2.66, 2.63, 2.69, 2.68, 2.59, 2.19], "Zn46–O99": [1.91, 1.9, 1.98, 2.1, 2.31, 2.71, 2.8], "Zn46–H261": [3.21, 2.72, 2.48, 2.14, 1.77, 1.73, 1.69], "Zn49–H261": [2.66, 2.26, 1.88, 1.66, 1.65, 1.75, 1.81], "Zn53–O67": [2.35, 2.05, 2.05, 2.12, 2.06, 2.01, 2.02], "Zn53–O99": [2.14, 3.01, 3.25, 3.35, 3.36, 2.98, 2.65], "Zn53–H261": [2.64, 2.39, 1.89, 1.91, 2.41, 3.11, 3.41], "O99–Hf162": [3.39, 3.12, 3.22, 3.23, 3.02, 2.35, 2.28], "O99–H262": [3.01, 2.1, 1.27, 0.97, 0.96, 0.96, 0.96], "Hf148–H261": [4.94, 4.18, 3.32, 2.94, 2.83, 2.46, 2.28], "Hf155–O238": [2.79, 2.61, 2.6, 2.63, 2.7, 2.88, 3.1], "H261–H262": [0.76, 0.74, 0.91, 1.54, 1.65, 1.74, 2.0]}}, "r²SCAN": {"distance_along_it_angstrom": [0.0, 1.14, 2.46, 3.51, 4.81, 6.38, 7.79], "uncorrected_energy_eV": [0.0, 0.2, 0.51, 0.86, 0.66, 0.29, 0.06], "lengths_angstrom": {"In27–O207": [2.28, 2.3, 2.29, 2.33, 2.29, 2.36, 2.92], "In27–O240": [2.65, 2.56, 2.54, 2.5, 2.57, 2.47, 2.22], "Zn46–O99": [1.91, 1.9, 1.92, 1.98, 2.23, 2.69, 2.77], "Zn46–H261": [3.13, 2.92, 2.53, 2.49, 1.78, 1.71, 1.68], "Zn49–H261": [2.62, 2.34, 2.23, 1.86, 1.65, 1.73, 1.8], "Zn53–O67": [2.37, 2.11, 2.03, 2.05, 2.08, 2.02, 2.02], "Zn53–O99": [2.14, 2.69, 3.31, 3.22, 3.34, 3.02, 2.67], "Zn53–H261": [2.59, 2.49, 2.29, 1.9, 2.27, 3.01, 3.4], "O99–Hf162": [3.29, 3.06, 3.12, 3.16, 3.1, 2.34, 2.28], "O99–H262": [2.96, 2.41, 1.92, 1.26, 0.97, 0.96, 0.96], "Hf148–H261": [4.85, 4.47, 3.86, 3.33, 3.18, 2.5, 2.27], "Hf155–O238": [2.73, 2.62, 2.55, 2.57, 2.63, 2.81, 3.03], "H261–H262": [0.75, 0.74, 0.75, 0.93, 1.57, 1.67, 2.02]}}}, "hydrogen's_vibrations_in_r²SCAN": {"moving_atoms_with_all_others_held": ["H261", "H262"], "harmonic_modes_per_cm": {"start": [339, 480, 690, 808, 1002, 4156], "top": ["439i", 795, 911, 1244, 1393, 2039], "end": [667, 878, 895, 1071, 1454, 3608], "H₂ in the gas": [4437]}, "zero_point_energy_to_add_eV": {"barrier": {"H": -0.068, "D": -0.048}, "top_over_H₂_in_the_gas": {"H": 0.12, "D": 0.09}, "reverse_barrier": {"H": -0.136, "D": -0.096}, "reaction_energy": {"H": 0.068, "D": 0.048}}}, "rates": {"about": "Estimates as (kT/h) exp(−barrier/kT), with any zero-point term above, and with no entropy or tunnelling. They are for atoms that already lie as at that end, so the supply of a reactant isn't in them. A barrier under 0.15 eV has none, nor has a path with no top between its ends, or an end that is held or that lies over a dip. The isotope ratio is from the harmonic partition functions of the modes above. An error of 0.1 eV is a factor of 18 at 125 °C, and of 6 at 400 °C.", "forward at 125 °C": {"log10_per_second": {"HSE06": 2.1, "HISS": 0.2, "r²SCAN": 2.9, "r²SCAN+rVV10": 3.0, "RPBE": 4.3}, "spread_in_decades": 4.1, "rate_over_that_with_D_for_every_moving_H": 2.6}, "forward at 400 °C": {"log10_per_second": {"HSE06": 6.8, "HISS": 5.6, "r²SCAN": 7.2, "r²SCAN+rVV10": 7.3, "RPBE": 8.0}, "spread_in_decades": 2.4, "rate_over_that_with_D_for_every_moving_H": 2.2}, "reverse at 125 °C": {"log10_per_second": {"HSE06": 3.2, "HISS": 2.0, "r²SCAN": 4.5, "r²SCAN+rVV10": 4.6, "RPBE": 6.3}, "spread_in_decades": 4.3, "rate_over_that_with_D_for_every_moving_H": 3.5}, "reverse at 400 °C": {"log10_per_second": {"HSE06": 7.4, "HISS": 6.7, "r²SCAN": 8.2, "r²SCAN+rVV10": 8.3, "RPBE": 9.2}, "spread_in_decades": 2.5, "rate_over_that_with_D_for_every_moving_H": 2.3}}, "electrons_in_HSE06": {"gap of amorphous In₃GaZn₂O₈, eV": 2.26, "start": {"iao_charges": {"H261": 0.02, "H262": 0.03, "Zn53": 1.51, "O99": -1.11}}, "top": {"iao_charges": {"H261": -0.32, "H262": 0.16, "Zn53": 1.51, "O99": -0.96}, "localised orbitals over the valence edge of amorphous In₃GaZn₂O₈": [{"eV": 0.61, "spin": "both", "filling": 1.0, "largest_shares": {"O99": 0.21, "H261": 0.2, "O110": 0.11, "O96": 0.07}}]}, "end": {"iao_charges": {"H261": -0.53, "H262": 0.33, "Zn53": 1.51, "O99": -0.81}}}, "ends_in_HSE06": {"start": [{"atom": "H261", "bonds_angstrom": {"H262": 0.756}}, {"atom": "H262", "bonds_angstrom": {"H261": 0.756}}, {"atom": "Zn53", "bonds_angstrom": {"O110": 1.941, "O204": 1.952, "O94": 1.97, "O99": 2.139}, "bond_angles_degrees": [92.8, 94.3, 102.3, 109.1, 121.4, 125.3]}, {"atom": "O99", "bonds_angstrom": {"Zn46": 1.912, "Hf148": 1.995, "Zn53": 2.139}, "bond_angles_degrees": [94.4, 128.8, 129.9]}], "end": [{"atom": "H261", "bonds_angstrom": {"Zn46": 1.694, "Zn49": 1.813, "Hf148": 2.284}, "bond_angles_degrees": [97.7, 125.8, 126.5]}, {"atom": "H262", "bonds_angstrom": {"O99": 0.96}}, {"atom": "Zn53", "bonds_angstrom": {"O110": 1.898, "O204": 1.936, "O94": 1.956, "O67": 2.017}, "bond_angles_degrees": [86.4, 93.0, 107.5, 116.8, 118.8, 121.5]}, {"atom": "O99", "bonds_angstrom": {"H262": 0.96, "Hf148": 2.208, "Hf162": 2.28}, "bond_angles_degrees": [94.6, 112.8, 150.2]}]}, "near_atoms_in_HSE06_angstrom": {"start": {"H262": [2.3, 0.02, 0.41], "H261": [2.15, -0.12, 1.14], "O99": [-0.63, 0.06, -0.26], "Zn46": [-0.82, -1.32, 1.05], "Zn53": [0.89, 1.55, -0.47], "Zn49": [0.01, 0.94, 2.3], "O204": [2.08, 0.34, -1.45], "Hf148": [-2.04, 1.16, -1.14], "O96": [0.56, -0.9, 2.47], "O98": [-1.55, 2.61, 0.25], "O110": [1.15, 2.14, 1.36], "O125": [2.14, -2.29, -0.23], "Hf162": [1.69, -1.54, -2.15], "O94": [-0.13, 2.63, -1.76], "O238": [-0.83, -3.16, 0.45], "O256": [0.27, -3.02, -1.84], "O81": [-2.33, -1.04, 2.37], "O247": [0.32, -0.88, -3.54], "O216": [-1.82, 0.84, -3.1], "O74": [-3.74, 0.33, -0.49], "Zn50": [1.33, -2.79, 2.29], "O108": [-2.66, -1.37, -2.19], "O228": [-1.28, 1.85, 3.35], "In39": [3.85, -1.51, 0.83], "O67": [2.52, 3.04, -1.27], "O102": [3.33, 0.07, 2.91], "Zn43": [-2.87, 0.63, 3.2], "Zn52": [1.86, -0.72, 3.95], "In13": [3.01, 2.07, 2.33], "O207": [-3.48, -2.92, -0.25], "Hf155": [1.44, -4.31, -0.7], "O225": [4.68, -0.1, -0.6], "Hf141": [1.39, 3.38, -2.97], "In27": [-3.96, -2.27, 1.83], "O240": [-5.25, -1.87, 4.27]}, "top, those over 0.1 Å from the start": {"H262": [0.0, 0.0, 0.0], "H261": [0.67, 0.31, 0.54], "O99": [-1.01, -0.55, -0.56], "Zn46": [-0.91, -1.49, 1.18], "Zn53": [1.17, 1.86, -0.42], "Zn49": [0.12, 0.93, 2.23], "O96": [0.47, -0.99, 2.55], "O98": [-1.46, 2.42, 0.26], "O110": [1.22, 2.33, 1.47], "O125": [2.08, -2.19, -0.15], "O238": [-0.75, -3.3, 0.46], "O108": [-2.82, -1.4, -2.32], "In39": [3.72, -1.34, 0.88], "O102": [3.26, 0.03, 2.72], "In27": [-4.06, -2.28, 1.89]}, "end, those over 0.1 Å from the start": {"H262": [0.17, -0.39, -0.14], "H261": [-1.38, 0.28, 0.93], "O99": [-0.18, -0.3, -1.03], "Zn46": [-1.21, -1.35, 1.35], "Zn53": [1.27, 1.86, -0.53], "Zn49": [-0.14, 0.96, 2.07], "O204": [2.33, 0.37, -1.16], "Hf148": [-1.87, 1.1, -1.15], "O96": [0.51, -0.9, 2.35], "O98": [-1.46, 2.58, 0.22], "O125": [2.06, -2.18, -0.09], "Hf162": [1.57, -1.38, -2.02], "O238": [-1.03, -3.05, 0.53], "O81": [-2.55, -1.12, 2.73], "O74": [-3.61, 0.33, -0.51], "Zn50": [1.29, -2.69, 2.02], "In39": [3.76, -1.3, 0.85], "O67": [2.55, 3.23, -1.28], "O102": [3.22, 0.05, 2.71], "Zn43": [-2.87, 0.71, 3.29], "Zn52": [1.74, -0.74, 3.85], "O207": [-3.57, -3.01, -0.51], "O225": [4.84, -0.04, -0.57], "Hf141": [1.41, 3.44, -3.04], "In27": [-4.25, -2.22, 2.37]}}, "other_routes_in_r²SCAN": ["Its top lies 0.06 eV under the given one's."], "run_times": ["r²SCAN relaxation in our DFT code (260 atoms): 135 s on 16 vCPUs (AMD EPYC).", "r²SCAN single point with a search for lower states in our DFT code, 4 runs (260 to 262 atoms): 201 to 282 s each on 32 vCPUs (AMD EPYC, Intel Xeon).", "sketches of the reaction's routes from a model of springs: 3 s on 2 vCPUs (Intel Xeon).", "searches for saddles and their ends with a learned potential, and not DFT (262 atoms): 63 s on one shared H100.", "r²SCAN single point in our DFT code, 2 runs (262 atoms): 71 to 77 s each on 16 vCPUs (AMD EPYC).", "r²SCAN relaxation of a reaction's end in our DFT code, 4 runs (262 atoms): 195 to 436 s each on 16 vCPUs (AMD EPYC, Intel Xeon).", "r²SCAN elastic band in our DFT code, 2 runs (262 atoms): 900 to 1,326 s each on 32 vCPUs (AMD EPYC).", "HSE06 relaxation in our DFT code (260 atoms): 35 s on one H200.", "HSE06 single point with a search for lower states in our DFT code (260 atoms): 1,199 s on 32 vCPUs (AMD EPYC).", "HSE06 relaxation of a reaction's end in our DFT code, 2 runs (262 atoms): 21 to 30 s each on one H200.", "HSE06 elastic band in our DFT code (262 atoms): 180 s on one H200.", "HSE06 single point with a search for lower states in our DFT code, 3 runs (262 atoms): 60 to 62 s each on one H200.", "HISS single point with a search for lower states in our DFT code, 3 runs (262 atoms): 79 to 115 s each on one H200.", "HISS single point with a search for lower states in our DFT code (260 atoms): 1,479 s on 32 vCPUs (AMD EPYC).", "RPBE single point with a search for lower states in our DFT code, 4 runs (260 to 262 atoms): 97 to 143 s each on 32 vCPUs (AMD EPYC, Intel Xeon).", "r²SCAN+rVV10 single point with a search for lower states in our DFT code, 4 runs (260 to 262 atoms): 115 to 217 s each on 32 vCPUs (AMD EPYC, Intel Xeon).", "r²SCAN displacements of hydrogen in our DFT code, 3 runs (262 atoms): 472 to 666 s each on 16 vCPUs (AMD EPYC, Intel Xeon)."]}